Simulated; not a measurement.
{"formula": "Ca3MgAl", "space_group": "Cmcm", "property": "electric field gradients and quadrupole couplings", "method": {"name": "r²SCAN", "program": "dft", "known_error": "In our tests on 74 crystals, 83 quadrupole couplings of various elements lay typically 10% from the measured ones, and within 25% four times in five, though small ones can be far off."}, "notes": ["The gradients are for atoms at rest. Vzz is the tensor's principal value of largest size. A coupling is the size of eQVzz/h, for the isotope's tabulated quadrupole moment Q (Stone, IAEA, INDC(NDS)-0833, 2021). A site's number counts its element's sites in the structure's order."], "caution": "Some of these results are doubtful; see the notes after them.", "values": {"sites": {"Ca1": {"Vzz_1e21_V_per_m2": -0.41, "asymmetry": 0.42, "isotope": "43Ca", "quadrupole_coupling_size_MHz": 0.4, "highest_NQR_line_MHz": 0.084}, "Ca2": {"Vzz_1e21_V_per_m2": 0.12, "asymmetry": 0.12, "isotope": "43Ca", "quadrupole_coupling_size_MHz": 0.119, "highest_NQR_line_MHz": 0.026}, "Ca3": {"Vzz_1e21_V_per_m2": 0.49, "asymmetry": 0.61, "isotope": "43Ca", "quadrupole_coupling_size_MHz": 0.485, "highest_NQR_line_MHz": 0.1}, "Mg": {"Vzz_1e21_V_per_m2": -0.25, "asymmetry": 0.0, "isotope": "25Mg", "quadrupole_coupling_size_MHz": 1.2, "highest_NQR_line_MHz": 0.361}, "Al": {"Vzz_1e21_V_per_m2": 0.26, "asymmetry": 0.09, "Vzz_axis": "along b", "isotope": "27Al", "quadrupole_coupling_size_MHz": 0.937, "highest_NQR_line_MHz": 0.281}}}, "structure": {"cell": {"a": 5.403, "b": 21.139, "c": 5.402}, "sites": [["Ca", "4c", 0, 0.0698, 0.25], ["Ca", "4c", 0, 0.25, 0.25], ["Ca", "4c", 0, 0.4308, 0.25], ["Mg", "4c", 0, 0.6598, 0.25], ["Al", "4c", 0, 0.8398, 0.25]], "relaxed_in": "r²SCAN", "starting_structure": "a calculated one from the Alexandria database"}, "ground_state": {"method": "r²SCAN", "program": "dft", "energy_above_hull_meV_per_atom": 44, "magnetic_order": "none"}, "notes_on_the_results": {"notes": ["By Löwdin's projections, Al's p orbital along the axis of Vzz holds 1.00 electrons, and the two across it 1.01 each on average. These counts move charge from anions to cations, so they compare only between sites with like neighbours, and to about 0.03 electron. In our tests an imbalance of under 0.2 electron followed the gradient poorly.", "At Ca1, Ca2, Ca3 and Mg, a coarser mesh of k-points may change the gradient by up to a quarter, or by 0.04 × 10²¹ V/m² where it is small."]}, "run_times": {"this_property": ["r²SCAN single point with electric field gradients, 2 runs (10 atoms): 9 s (576 k-points) and 10 s (1,350 k-points) on 16 vCPUs (AMD EPYC).", "r²SCAN single point (10 atoms, 270 k-points): 21 s on 4 vCPUs (AMD EPYC).", "Together these used 6.5 vCPU-minutes."]}}